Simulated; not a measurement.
{"formula": "As2Te3", "space_group": "C2/m", "property": "phonon-limited carrier mobility", "of": {"carriers": "electrons"}, "method": {"name": "An attempt at the iterated Boltzmann equation with all phonons and electron–phonon matrix elements in PBEsol at the structure given, dipoles and quadrupoles included, on bands that our own script fitted to HSE06's, with spin–orbit coupling in the bands but not in the permittivities", "program": "ABINIT 10.8.3, and our DFT code for HSE06's bands", "known_error": "In our tests it found imaginary phonons in several crystals that exist at 300 K, among them halides of silver and thallium, and cubic perovskites."}, "notes": ["The remaining notes are on the crystal's structure and ground state.", "Without spin–orbit coupling, a narrow gap in r²SCAN+rVV10 of a compound of Sb, Te, Hg or Tl can be too wide as well as too narrow.", "With spin–orbit coupling a gap in r²SCAN+rVV10 is usually too narrow, so it needn't be nearer the real one than the gap without."], "caution": "Some of these results are doubtful; see the notes after them.", "structure": {"cell": {"a": 14.626, "b": 4.022, "c": 9.992, "beta": 94.76}, "sites": [["As", "4i", 0.1181, 0, 0.4388], ["As", "4i", 0.2951, 0, 0.8587], ["Te", "4i", 0.1284, 0, 0.9681], ["Te", "4i", 0.2787, 0, 0.336], ["Te", "4i", 0.4649, 0, 0.7119]], "relaxed_in": "r²SCAN+rVV10", "starting_structure": "a measured one from the Crystallography Open Database"}, "values": {"drift_mobility_300K_cm2_per_V_s": null}, "ground_state": {"method": "r²SCAN+rVV10", "program": "our DFT code", "energy_above_hull_meV_per_atom": 0, "magnetic_order": "none"}, "notes_on_the_results": {"notes": ["No value is given, since the crystal's softest phonons come out imaginary or near zero between the wavevectors that were calculated, either because it is very soft or unstable, or because there are too few of those. PBEsol, which didn't relax this structure and has no long-range dispersion forces, may also be at fault for those phonons.", "The run's numbers follow all the same, and may be far off. Its mobility at 300 K came out at 2,900 cm²/(V s) as a mean over directions, with principal values of 78, 1,100 and 7,400. The imaginary phonons, which reach about 0.95i meV, are left out of the scattering. Real phonons near zero energy scatter too strongly, since nothing here stiffens them as the atoms' own motion would at 300 K.", "Of the electrons, 92% lie in one valley at the zone-boundary point k = (1, 0, −0.5) in the cell's reciprocal vectors and 7% in two valleys near k = (0.02, 0, 0.31) in the cell's reciprocal vectors (120 meV further from the gap). HSE06 can misplace one valley against another by 0.1 eV, which could change the mobility severalfold. The valleys' places and number are PBEsol's.", "Averaged over the electrons at 300 K, their conductivity mass is 0.37 mₑ as a mean over directions and their density-of-states mass, for all the valleys together, 0.37 mₑ. The mobility and that conductivity mass imply that they lose their momentum every 600 fs.", "With PBEsol's gap widened by 0.33 eV, as much as HSE06 widens it, and without spin–orbit coupling, the electronic permittivity is 31.0 and the static one 81.6 as a mean over directions. The difference between their inverses, 0.02, and the polar phonons' energy set how strongly those of long wavelength scatter. The highest phonon has 25 meV. At shorter wavelengths the scattering keeps more of PBEsol's own screening.", "With a third as many wavevectors for the carriers, the mobility is 154% higher, so the value isn't converged."]}, "run_times": {"this_property": ["ABINIT, PBEsol search for band valleys with its ground state (10 atoms, bands with spin–orbit coupling): 35 min on 32 vCPUs (AMD EPYC).", "ABINIT, PBEsol DFPT electron–phonon coupling with its ground state and iterative Boltzmann mobilities, completed despite a soft phonon (10 atoms, 32-point q-mesh, k-meshes up to 34×34×32 near the band edge, bands with spin–orbit coupling): 6.8 h on 60 vCPUs (Intel Xeon)."]}}